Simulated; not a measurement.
{"film": "Rh", "face": "Rh(111)", "precursor": "Rh(MeCp)(chd)", "co_reactants": ["H2O2"], "abbreviations": {"MeCpH": "1-methylcyclopentadiene, C6H8", "MeCp": "methylcyclopentadienyl, C6H7", "chd": "1,3-cyclohexadiene, C6H8", "C6H6": "benzene, C6H6"}, "about": "A calculated cycle of thermal atomic layer deposition (ALD), in growth on one face of the film itself, so it says nothing of nucleation on another material. Its values are calculated, and use a measurement only where they say so. The precursor and the process may never have been tried, and volatility wasn't calculated. * marks an adsorbed species, (g) a gas and (s) a solid. Formulas show which atoms are joined, and no multiple bonds.", "caveat": "In rev-vdW-DF2's tests of this slab with Cl, CO and an adatom, a finer k-mesh than the energies' moved an energy of adsorption by up to 0.01 eV (0.6%), a wider cell (where the site was the same) by 0.04 eV (2.1%), and more held layers by 0.06 eV (3.0%), where the percentages are of those energies' mean size. The clean slab has no moment in rev-vdW-DF2, but r²SCAN+rVV10 has a magnetic state that is 3 meV an atom lower, which isn't used.", "series": ["Thermal ALD on Rh(111) with H2O2, in which the metal's precursor changes", "Thermal ALD on Rh(111) from Rh(MeCp)(chd), in which the co-reactant changes", "Thermal ALD from Rh(MeCp)(chd) and H2O2, in which the film or its face changes"], "conditions": "Rh(MeCp)(chd) at 10 Pa for 2 s, then H2O2 at 100 Pa for 10 s, each followed by 5 s in vacuum.", "method": {"slab": "The slab was cut from the crystal at rev-vdW-DF2's lattice (a = 3.811 Å), and is 6.6 Å thick, with its lowest 50% of atoms held.", "dft": "Plane-wave PAW DFT in our DFT code. Each adsorbed fragment and each step was calculated alone on a slab about 11 to 14 Å wide. Learned potentials proposed poses and paths, and rev-vdW-DF2 gave the structures and the adsorbates' harmonic vibrations. r²SCAN+rVV10, optB88-vdW and RPBE are single points on those. optB88-vdW is close kin to rev-vdW-DF2, so their agreement shows little. RPBE has no dispersion, and can leave a molecule unbound on those structures, which acts as a false barrier to its landing, so its kinetics means little for bulky precursors. r²SCAN+rVV10 would make this slab a magnet, so for states with a moment it ran without spin, and rev-vdW-DF2's change with spin was added. ", "network": "The steps were listed by rule: the loss of each ligand, the scissions of small fragments, chosen transfers of H and of ligands, and the ways to volatile products. A step outside that list may be faster. A metal complex or silane that any of our cycles doses is taken only in the pose in which it lands, even where a step makes it on the face. Some have a form that is lower by 0.2 to about 2 eV, so such a step can be far too slow. A larger ligand breaks down only by the one or two routes that a rough search with the learned potential PET-MAD found easiest, and takes H in one order. That choice matters: for one Ru precursor, adding other cycles' carbon fragments cut the growth 7 to 600 times, and the precursor's own deposition thousands of times.", "rates": "Harmonic transition-state theory, on the adsorbates' own modes less a saddle's lowest, with those under 50 cm⁻¹ raised to that, and ideal gases with their full entropy. There's no tunnelling, and equivalent paths count once. Diffusion and a molecule's landing in its adsorbed state are assumed to have no barrier. An atom joins or leaves a solid, with no barrier, as a bare adatom. On a flat face a lone one usually lies well above the solid, so the last ligand may leave more easily at a real step or island. A metal atom can also do so with one of the face's O, as at a kink, and in a further run with one halogen. Either can give etching, which may or may not be real. Where DFT's layers of a compound film's own elements, or of Al or Zn, gather into islands, atoms also pass straight between those and the solids, which can speed etching as well as growth, though a step's values are a lone adatom's. Other atoms first have to leave theirs.", "simulation": "Our own mean-field rate equations, with 15 sites a nm² and nothing fitted to measurements, ran from the clean face for up to 100 cycles. Residues can go on building up for thousands, so even a growth that isn't marked as still changing may later fall, or stop. By-products never return, one with a metal, Si or B but no C or H leaves no faster than its vapour pressure in that functional allows (where it isn't also a reactant, and the calculated solids and 100 Pa of O2 can make it up; RPBE's is often many powers of ten above the others', and can give false etching), and the face keeps its structure. In a cycle, residues stay on top and block the face, and a solid that their chemical potentials favour is only noted. The precursor was also run by itself, on the steps that all its cycles on this face share, and once more with its metal's carbides, nitrides, oxides and phosphides free to grow and one atomic layer of the film within reach. Any carbon of its own can also become graphite, with no barrier, in a third such run, and in no other. In those three its own O, and its N except on a nitride, are crowded as its other fragments are. No other solid has a surface of its own, so the model can miss the growth of an oxide that ends a real window. The cycles ended sooner only where they repeated exactly, or were very slow to integrate. Any others are marked as still changing if their deposit varied by over 5% plus 0.005 atoms a nm² in the last 30, unless they swing. A swing's mean can depend on the time steps. Bare foreign adatoms that are under 1e-20 a site name no solid, unless the face also holds islands of them, or bare carbon chains.", "crowding": "A fragment's binding weakens as in DFT's layers of it, or of one with the same two or more atoms other than H, and steeply beyond the densest, which a small cell can make too sharp for a large ligand. Any other, and NH3, is raised by the layer's spreading pressure times its van der Waals footprint, and if it's volatile by at most its binding. Any attraction in DFT's layers is left out, unless single atoms gather into islands. A gas with a calculated vapour pressure counts as volatile above 1e-4 Pa, a sharp switch that can itself start or stop the growth. Only this cycle's own layers lend their curves, so another cycle on this face may crowd the same fragment differently. A molecule that may lie on top of the layer takes almost no room, so one that evaporates slowly can pile up past a layer. A metal complex's saddle is raised as its reactants are, and any other by the mean of its two sides. There are no hydrogen bonds between unlike species, so NH3 and H2O are hindered too much. In 5678 of our rev-vdW-DF2 calculations of a fragment or a saddle in a layer of another, made after this rule was chosen, the mean rise was 0.52 eV, and 0.80 eV by this rule, whose mean error was 0.50 eV (77% of the rises' mean size). 40% of those layers were of O, CO, Cl or F, and 75% on pure metals. A full layer can jam, since a step's products need their whole size in it, which can give a false lack of growth. Growth can be very sensitive to those sizes: making one residue 7% smaller cut one cycle's a hundredfold, and giving fragments that differ only in H their own sizes, in place of one, moved some onsets by over 200 K, in several functionals alike. The model also assumes that H crowds only H, that bare metal atoms crowd only each other, that a co-reactant's own O, N, halogen, Si, B, Al or Zn species crowd only each other (but for O beside a halide or oxide precursor), and that all the rest crowd each other. In DFT's layers those groups do crowd each other. The assumption stands in for a real layer's defects and for reactions on top of it, so the groups' amounts can add up to more than a real face holds. One further run has a single group. Where a layer was calculated in two cells, and its lone fragment binds more strongly in the wider one than in the narrower, that gain is left out, as is any smaller repulsion."}, "checks_against_measurements": ["This model missed our pass mark against published processes (70% of each outcome right, and temperatures within 50 K, better than guessing their median and 75% in order). So did an earlier version, whose cases guided its changes. It ran at its own doses, on flat faces, and is fitted to no case, but wasn't built blind to any. Growth counted, self-limited or not, at any temperature that the paper tried, unless one foreign solid stayed favoured. The figures are rev-vdW-DF2's. Its new cases are too few for a pass. Of 6 processes that grew the metal, it grew it in 3, but all of those are just old cases with one more dose. In 6 that grew an oxide or a nitride, it grew no metal, but nothing else either. For 7 precursors, its temperatures of decomposition were a mean 219 K from the published ones (42% of the absolute temperature; +162 K with its sign), or 120 K (23%; +40 K) if their carbon can become graphite, against 85 K for guessing their median. Many of the published ones are only upper bounds, and one is disputed. On the old cases, which are no test of the changes, it grew the metal in 19 of the 24 that did (RPBE in 4, and rev-vdW-DF2 in 2 if every adsorbate crowds every other), and wrongly in 3 of the 11 that didn't. It was off by 78 K (16%; +58 K) in 18 lowest reported temperatures of growth, against 47 K for guessing, and by 267 K (50%; +255 K) in 8 of decomposition, or 126 K (24%; +37 K) with graphite, against 86 K. Temperatures outside 50 to 650 °C count as those ends, and without graphite 9 of the 15 precursors didn't decompose below 650 °C. Most of the processes that grew the metal burn the ligands of Ru, Rh or Ir, and none confirms the model's growth from a chloride, or of a silicide or an aluminide.", "Against the tabulated enthalpies of 26 whole reactions of 12 precursors (halides, carbonyls and RuO₄), for each molecule of precursor, the mean absolute error was 1.57 eV (47% of the mean size) in rev-vdW-DF2, 1.59 (47%) in r²SCAN+rVV10, 1.94 (57%) in optB88-vdW and 1.76 (52%) in RPBE. Every one was too far uphill in every method, so the methods' spread doesn't show this error. VASP repeated three of them in all but RPBE, and was a further 0.05 to 0.36 eV uphill (2% to 13% of the error). In rev-vdW-DF2, 93 differences between them of over 0.3 eV (5.1 on average) were 15% off, and 95% had the right sign. So rev-vdW-DF2 missed our pass mark (0.5 eV and 15%). For 3 that burn two precursors' ligands, the mean absolute error was 5.53 eV (8.9% of the mean size) in rev-vdW-DF2, 4.46 (7.1%) in r²SCAN+rVV10, 5.67 (9.1%) in optB88-vdW and 4.88 (7.8%) in RPBE. So rev-vdW-DF2 missed our pass mark (the same).", "Against 15 barriers of small molecules on Ru, Rh, Ir and NiAl, derived from measurements (three are those of functionals that match molecular beams, one of them RPBE), the mean absolute error was 0.41 eV (46% of the mean size) in rev-vdW-DF2, 0.50 (55%) in r²SCAN+rVV10, 0.35 (39%) in optB88-vdW and 0.16 (18%) in RPBE. On average rev-vdW-DF2 put the 7 from the gas 0.56 eV (77%) too low, the 5 splittings on the surface 0.29 eV (31%) too low and the 3 recombinations 0.28 eV (22%) too high. In rev-vdW-DF2, 29 differences between them of over 0.2 eV (0.87 on average) were 58% off, and 86% had the right sign. So rev-vdW-DF2 missed our pass mark (0.2 eV and 25%, with differences under 50% off and 85% right in sign). RPBE met it. Trends between faces are barely tested. No measured case had a halogen, a precursor or a large ligand, or was on Mo or a silicide.", "Against 9 binding energies of H, O and small molecules on Ru, Rh and Ir, derived from measurements, the mean absolute error was 0.33 eV (29% of the mean size) in rev-vdW-DF2, 0.49 (43%) in r²SCAN+rVV10, 0.33 (29%) in optB88-vdW and 0.29 (25%) in RPBE. In rev-vdW-DF2, all of them were too strong. RPBE's error is mostly that of NH₃ and two alkanes, which it binds too weakly or not at all. In rev-vdW-DF2, 7 differences between them of over 0.2 eV (0.61 on average) were 25% off, and 100% had the right sign. So rev-vdW-DF2 missed our pass mark (0.2 eV and 25%, with differences under 50% off and 85% right in sign). Trends between faces are barely tested. No measured case had a halogen, a precursor or a large ligand, or was on Mo or a compound."], "this_network": {"fragments": 113, "steps": {"with a saddle": 190, "with no saddle on their lowest proposed path": 2, "with an estimated top": 6, "left out for want of a value": 1}, "layers": 12, "left_out": ["CH2* + O* → CH* + OH*"]}, "how_steps_are_given": "Each functional's list is the reaction energy and the barrier (electronic, in eV), and log10 of the rate constant per second at 200, 300 and 400 °C. All are for the bare face, and count from reactants that lie apart, so crowding changes them. A rate is the constant times each reactant's coverage, and a landing's is for one site at its dose's pressure. The bonds and the prefactor are rev-vdW-DF2's, and the prefactor goes with the electronic barrier at 300 °C. The lists of fastest steps rank only scissions, chosen transfers and desorption, and not additions or most other reverse steps, which may be faster.", "cycle": {"simulation": "rev-vdW-DF2's at 325 °C", "outcome": "self-limited growth", "its last cycle's balance for each Rh atom, to two figures, without traces but with side reactions, which an endless supply of gas can make huge": "Rh(MeCp)(chd)(g) + 52 H2O2(g) → Rh(s) + 0.42 C6H6(g) + 8.9 CO2(g) + 0.54 CO(g) + 4.2 H2(g) + 16 O2(g) + 54 H2O(g)", "route": "One closed route along that cycle's net flows, for one unit of Rh. Others run beside it, so its net reaction needn't be the balance.", "net": {"reaction": "Rh(MeCp)(chd)(g) + 63/2 H2O2(g) → Rh(s) + 12 CO2(g) + 39 H2O(g)", "electronic energy, and free energy at 200, 300 and 400 °C with each gas at 1 bar, in eV": {"rev-vdW-DF2": [-97.65, -110.26, -112.76, -115.18], "r²SCAN+rVV10": [-101.14, -113.74, -116.24, -118.66], "optB88-vdW": [-97.59, -110.19, -112.69, -115.11], "RPBE": [-100.35, -112.96, -115.45, -117.88]}, "agreement": "The functionals agree on the sign at 300 °C, where they differ by up to 3.55 eV, or 3% of its mean size.", "by_other_methods": {"about": "Enthalpy at 298 K, partly from measurement. The gases and the solid's free atoms are in each method, in Gaussians, with rev-vdW-DF2's vibrations. The atoms condense by their elements' measured enthalpies of sublimation (CRC Handbook, 2000), and a compound forms from its elements in rev-vdW-DF2. It has no spin–orbit coupling, whose lowering of a heavy atom would put deposition further downhill. No rate or simulation uses it. Against the tabulated enthalpies of 12 reductions of gaseous halides and oxides by H₂, the mean absolute error was 0.46 eV (20% of the mean size) in ωB97M-V, 0.55 (23%) in ωB97M(2) and 0.35 (15%) in CCSD(T). So ωB97M-V missed our pass mark (0.5 eV and 15%). On the 26 reactions by which the slabs' methods were checked, the mean absolute error was 0.72 eV (21% of the mean size) in ωB97M-V, 0.85 (25%) in ωB97M(2) and 0.32 (9.4%) in CCSD(T). On the 3 that burn ligands, the mean absolute error was 1.68 eV (2.7% of the mean size) in ωB97M-V, 1.68 (2.7%) in ωB97M(2) and 0.32 (2.1%) in CCSD(T) (on the 1 that gave a value). No scored case had Rh or Ir.", "enthalpy_at_25_°C_eV": {"CCSD(T)": -104.77, "ωB97M-V": -103.43, "ωB97M(2)": -104.42}}}, "doses": [{"dose": "Rh(MeCp)(chd)", "sum": "Rh(MeCp)(chd)(g) + 13/2 O* → Rh(s) + CCHCHCHC* + 3/2 CCHCHC* + CO2(g) + 9/2 H2O(g)", "steps": [{"step": "Rh(MeCp)(chd)(g) → Rh(MeCp)(chd)*", "rev-vdW-DF2": [-1.35, 0.0, 3.7, 3.7, 3.6], "r²SCAN+rVV10": [-1.73, 0.0, 3.7, 3.7, 3.6], "optB88-vdW": [-1.36, 0.0, 3.7, 3.7, 3.6], "RPBE": [0.51, 0.51, -6.1, -5.1, -4.3]}, {"step": "Rh(MeCp)(chd)* → Rh(cyclo[C(CH2)CHCHCHCH])(chd)* + H*", "rev-vdW-DF2": [-2.24, 0.35, 10.3, 10.7, 11.1], "r²SCAN+rVV10": [-2.54, 0.31, 10.7, 11.1, 11.4], "optB88-vdW": [-2.16, 0.45, 9.2, 9.9, 10.3], "RPBE": [-1.04, 0.53, 8.4, 9.1, 9.7], "bonds_at_the_saddle": "C–H 1.43 Å", "log10_prefactor": 13.8}, {"step": "Rh(cyclo[C(CH2)CHCHCHCH])(chd)* → Rh(chd)* + cyclo[C(CH2)CHCHCHCH]*", "note": "Its lowest proposed path had no saddle. Any further barrier is the height of a pose on that path over the lowest one.", "rev-vdW-DF2": [-0.29, 0.21, 10.7, 11.1, 11.3], "r²SCAN+rVV10": [-0.23, 0.2, 10.8, 11.1, 11.4], "optB88-vdW": [-0.29, 0.21, 10.7, 11.1, 11.3], "RPBE": [-0.85, 0.18, 11.0, 11.3, 11.6], "log10_prefactor": 12.9}, {"step": "Rh(chd)* → Rh(cyclo[CH2CHCHCHCHCH])* + H*", "rev-vdW-DF2": [-0.45, 0.58, 6.8, 7.7, 8.3], "r²SCAN+rVV10": [-0.64, 0.51, 7.5, 8.3, 8.8], "optB88-vdW": [-0.33, 0.63, 6.2, 7.2, 7.9], "RPBE": [0.3, 1.04, 1.8, 3.5, 4.8], "bonds_at_the_saddle": "C–H 1.18 Å", "log10_prefactor": 12.7}, {"step": "Rh(cyclo[CH2CHCHCHCHCH])* → Rh* + cyclo[CH2CHCHCHCHCH]*", "note": "Its top is the highest of several saddles.", "rev-vdW-DF2": [-0.04, 0.8, 4.4, 5.8, 6.9], "r²SCAN+rVV10": [-0.05, 0.88, 3.5, 5.1, 6.2], "optB88-vdW": [-0.01, 0.79, 4.4, 5.9, 6.9], "RPBE": [0.1, 0.73, 5.1, 6.4, 7.3], "bonds_at_the_saddle": "Rh–C 2.10 Å", "log10_prefactor": 12.8}, {"step": "cyclo[CH2CHCHCHCHCH]* → C6H6* + H*", "rev-vdW-DF2": [-0.6, 0.34, 10.4, 10.8, 11.2], "r²SCAN+rVV10": [-0.66, 0.33, 10.4, 10.9, 11.2], "optB88-vdW": [-0.53, 9.5, 10.1, 10.5], "RPBE": [-0.47, 0.44, 9.3, 10.0, 10.4], "bonds_at_the_saddle": "C–H 1.51 Å", "log10_prefactor": 13.8}, {"step": "cyclo[C(CH2)CHCHCHCH]* → cyclo[C(CH)CHCHCHCH]* + H*", "rev-vdW-DF2": [0.47, 0.96, 4.2, 5.7, 6.8], "r²SCAN+rVV10": [0.44, 0.96, 4.2, 5.7, 6.8], "optB88-vdW": [0.59, 1.08, 2.9, 4.7, 5.9], "RPBE": [0.59, 1.08, 2.9, 4.7, 5.9], "bonds_at_the_saddle": "C–H 1.65 Å", "log10_prefactor": 14.2}, {"step": "C6H6* → cyclo[CCHCHCHCHCH]* + H*", "rev-vdW-DF2": [0.63, 1.13, 3.0, 4.9, 6.2], "r²SCAN+rVV10": [0.56, 1.11, 3.2, 5.1, 6.4], "optB88-vdW": [0.72, 1.22, 2.1, 4.1, 5.5], "RPBE": [0.7, 1.21, 2.2, 4.2, 5.6], "bonds_at_the_saddle": "C–H 1.72 Å", "log10_prefactor": 14.8}, {"step": "cyclo[C(CH)CHCHCHCH]* → cyclo[C(C)CHCHCHCH]* + H*", "rev-vdW-DF2": [-0.03, 0.57, 8.2, 9.1, 9.7], "r²SCAN+rVV10": [-0.13, 0.51, 8.8, 9.6, 10.1], "optB88-vdW": [0.06, 0.65, 7.3, 8.4, 9.1], "RPBE": [0.05, 0.63, 7.5, 8.5, 9.2], "bonds_at_the_saddle": "C–H 1.58 Å", "log10_prefactor": 14.1}, {"step": "cyclo[CCHCHCHCHCH]* → cyclo[CCCHCHCHCH]* + H*", "rev-vdW-DF2": [0.38, 1.03, 4.0, 5.8, 7.1], "r²SCAN+rVV10": [0.47, 1.14, 2.8, 4.8, 6.2], "optB88-vdW": [0.28, 0.94, 5.0, 6.6, 7.8], "RPBE": [-0.12, 0.56, 9.0, 9.9, 10.6], "bonds_at_the_saddle": "C–H 1.47 Å", "log10_prefactor": 14.8}, {"step": "cyclo[CCCHCHCHCH]* → CCHCHCHCHC*", "rev-vdW-DF2": [-0.56, 0.77, 5.6, 6.9, 7.9], "r²SCAN+rVV10": [-0.77, 0.78, 5.4, 6.8, 7.8], "optB88-vdW": [-0.36, 0.84, 4.8, 6.3, 7.3], "RPBE": [-0.05, 0.8, 5.2, 6.6, 7.6], "bonds_at_the_saddle": "C–C 1.95 Å", "log10_prefactor": 13.7}, {"step": "cyclo[C(C)CHCHCHCH]* → cyclo[C(C)CCHCHCH]* + H*", "rev-vdW-DF2": [0.6, 1.14, 3.0, 4.9, 6.2], "r²SCAN+rVV10": [0.61, 1.19, 2.4, 4.4, 5.8], "optB88-vdW": [0.59, 1.13, 3.1, 5.0, 6.3], "RPBE": [0.45, 1.01, 4.3, 6.0, 7.2], "bonds_at_the_saddle": "C–H 1.63 Å", "log10_prefactor": 14.9}, {"step": "cyclo[C(C)CCHCHCH]* → CCHCHCHCC*", "rev-vdW-DF2": [-0.41, 0.73, 6.2, 7.6, 8.5], "r²SCAN+rVV10": [-0.42, 0.79, 5.5, 7.0, 8.0], "optB88-vdW": [-0.47, 0.71, 6.4, 7.7, 8.6], "RPBE": [-0.63, 0.57, 7.9, 9.0, 9.7], "bonds_at_the_saddle": "C–C 1.94 Å", "log10_prefactor": 13.9}, {"step": "CCHCHCHCHC* → CCHCHCCHC* + H*", "rev-vdW-DF2": [0.15, 0.88, 6.1, 7.5, 8.4], "r²SCAN+rVV10": [0.08, 0.96, 5.3, 6.8, 7.8], "optB88-vdW": [0.28, 0.93, 5.6, 7.1, 8.1], "RPBE": [0.29, 0.82, 6.7, 8.0, 8.9], "bonds_at_the_saddle": "C–H 1.54 Å", "log10_prefactor": 15.2}, {"step": "CCHCHCHCC* → CCHCHCHC* + C*", "rev-vdW-DF2": [-0.44, 0.83, 4.7, 6.1, 7.1], "r²SCAN+rVV10": [-0.67, 0.8, 4.9, 6.3, 7.3], "optB88-vdW": [-0.29, 0.92, 3.7, 5.3, 6.4], "RPBE": [-0.06, 0.98, 3.0, 4.7, 6.0], "bonds_at_the_saddle": "C–C 1.97 Å", "log10_prefactor": 13.4}, {"step": "Rh* → Rh(s)", "reaction_energy_eV": {"rev-vdW-DF2": -1.55, "r²SCAN+rVV10": -1.62, "optB88-vdW": -1.47, "RPBE": -1.36}}, {"step": "CCHCHCCHC* + O* → CCHCHC(O)CHC*", "rev-vdW-DF2": [0.36, 1.25, 0.0, 2.3, 4.0], "r²SCAN+rVV10": [0.38, 1.45, -2.2, 0.5, 2.4], "optB88-vdW": [0.33, 1.14, 1.1, 3.2, 4.8], "RPBE": [0.3, 1.11, 1.4, 3.5, 4.9], "bonds_at_the_saddle": "C–O 2.02 Å", "log10_prefactor": 13.2}, {"step": "CCHCHC(O)CHC* → CCHCO* + CHCHC*", "rev-vdW-DF2": [0.11, 0.86, 4.7, 6.3, 7.4], "r²SCAN+rVV10": [0.06, 0.98, 3.4, 5.2, 6.5], "optB88-vdW": [0.14, 0.84, 5.0, 6.5, 7.6], "RPBE": [0.04, 0.66, 6.9, 8.1, 8.9], "bonds_at_the_saddle": "C–C 1.93 Å", "log10_prefactor": 13.9}, {"step": "CCHCO* → CHC* + CO*", "rev-vdW-DF2": [-0.61, 0.63, 8.0, 9.1, 9.9], "r²SCAN+rVV10": [-0.65, 0.71, 7.1, 8.4, 9.3], "optB88-vdW": [-0.57, 0.55, 8.8, 9.8, 10.5], "RPBE": [-0.71, 0.41, 10.3, 11.0, 11.6], "bonds_at_the_saddle": "C–C 2.02 Å", "log10_prefactor": 14.7}, {"step": "CHC* → CH* + C*", "times": "1/2", "rev-vdW-DF2": [-0.45, 0.87, 3.6, 5.2, 6.3], "r²SCAN+rVV10": [-0.57, 0.85, 3.9, 5.4, 6.5], "optB88-vdW": [-0.45, 0.86, 3.7, 5.2, 6.3], "RPBE": [-0.42, 0.87, 3.6, 5.1, 6.3], "bonds_at_the_saddle": "C–C 2.29 Å", "log10_prefactor": 12.8}, {"step": "CHC* + C* → CCHC*", "times": "1/2", "rev-vdW-DF2": [0.02, 1.15, 0.9, 3.1, 4.6], "r²SCAN+rVV10": [0.18, 1.31, -0.7, 1.7, 3.4], "optB88-vdW": [-0.04, 1.09, 1.6, 3.6, 5.0], "RPBE": [-0.07, 1.11, 1.4, 3.4, 4.9], "bonds_at_the_saddle": "C–C 2.15 Å", "log10_prefactor": 13.2}, {"step": "CHCHC* + CH* → CHCHCHC*", "times": "1/2", "rev-vdW-DF2": [0.0, 0.92, 3.0, 4.7, 5.9], "r²SCAN+rVV10": [0.09, 1.05, 1.6, 3.6, 5.0], "optB88-vdW": [0.0, 0.94, 2.7, 4.5, 5.7], "RPBE": [0.01, 0.95, 2.7, 4.5, 5.7], "bonds_at_the_saddle": "C–C 1.94 Å", "log10_prefactor": 12.8}, {"step": "CHCHCHC* → CCHCHC* + H*", "times": "1/2", "rev-vdW-DF2": [-0.25, 0.33, 10.8, 11.2, 11.5], "r²SCAN+rVV10": [-0.31, 0.3, 11.0, 11.4, 11.7], "optB88-vdW": [-0.21, 0.38, 10.2, 10.7, 11.1], "RPBE": [-0.23, 0.36, 10.4, 10.9, 11.3], "bonds_at_the_saddle": "C–H 1.57 Å", "log10_prefactor": 14.1}, {"step": "CCHC* + H* → CHCHC*", "times": "1/2", "rev-vdW-DF2": [-0.23, 0.52, 7.6, 8.6, 9.3], "r²SCAN+rVV10": [-0.19, 0.57, 7.2, 8.2, 9.0], "optB88-vdW": [-0.32, 0.52, 7.6, 8.6, 9.3], "RPBE": [-0.29, 0.52, 7.6, 8.6, 9.3], "bonds_at_the_saddle": "C–H 1.63 Å", "log10_prefactor": 13.2}, {"step": "CHCHC* + C* → CCHCHC*", "rev-vdW-DF2": [-0.54, 0.99, 2.3, 4.2, 5.5], "r²SCAN+rVV10": [-0.39, 1.15, 0.7, 2.8, 4.3], "optB88-vdW": [-0.56, 1.0, 2.2, 4.1, 5.4], "RPBE": [-0.59, 0.99, 2.4, 4.2, 5.5], "bonds_at_the_saddle": "C–C 2.08 Å", "log10_prefactor": 12.9}, {"step": "CO* + O* → CO2*", "rev-vdW-DF2": [0.95, 1.43, -2.1, 0.6, 2.5], "r²SCAN+rVV10": [1.12, 1.54, -3.2, -0.3, 1.7], "optB88-vdW": [0.86, 1.39, -1.6, 1.0, 2.9], "RPBE": [0.38, 1.36, -1.2, 1.3, 3.1], "bonds_at_the_saddle": "O–C 1.78 Å", "log10_prefactor": 13.2}, {"step": "CO2* → CO2(g)", "rev-vdW-DF2": [0.17, 0.17, 12.3, 12.4, 12.5], "r²SCAN+rVV10": [0.27, 0.27, 11.3, 11.6, 11.8], "optB88-vdW": [0.23, 0.23, 11.7, 11.9, 12.1], "RPBE": [-0.11, 0.0, 13.0, 13.1, 13.1], "log10_prefactor": 14.0}, {"step": "H* + O* → OH*", "times": "9", "rev-vdW-DF2": [0.29, 1.29, 0.6, 2.9, 4.5], "r²SCAN+rVV10": [0.29, 1.4, -0.6, 1.9, 3.7], "optB88-vdW": [0.25, 1.3, 0.4, 2.8, 4.4], "RPBE": [0.3, 1.27, 0.8, 3.1, 4.7], "bonds_at_the_saddle": "O–H 1.36 Å", "log10_prefactor": 14.2}, {"step": "2 OH* → H2O* + O*", "times": "9/2", "rev-vdW-DF2": [-0.26, 0.11, 12.1, 12.2, 12.2], "r²SCAN+rVV10": [-0.11, 0.26, 10.5, 10.9, 11.1], "optB88-vdW": [-0.26, 0.11, 12.1, 12.2, 12.2], "RPBE": [-0.53, 0.0, 13.0, 13.1, 13.1], "bonds_at_the_saddle": "O–H 1.32 Å, H–O 1.14 Å", "log10_prefactor": 13.2}, {"step": "H2O* → H2O(g)", "times": "9/2", "rev-vdW-DF2": [0.5, 0.5, 10.1, 10.8, 11.3], "r²SCAN+rVV10": [0.64, 0.64, 8.6, 9.6, 10.2], "optB88-vdW": [0.51, 0.51, 10.0, 10.7, 11.2], "RPBE": [0.08, 0.08, 13.0, 13.1, 13.1], "log10_prefactor": 15.2}]}, {"dose": "H2O2", "sum": "CCHCHCHC* + 3/2 CCHCHC* + 63/2 H2O2(g) → 11 CO2(g) + 69/2 H2O(g) + 13/2 O*", "steps": [{"step": "H2O2(g) → H2O2*", "times": "63/2", "rev-vdW-DF2": [-0.63, 0.0, 5.1, 5.1, 5.1], "r²SCAN+rVV10": [-0.79, 0.0, 5.1, 5.1, 5.1], "optB88-vdW": [-0.66, 0.0, 5.1, 5.1, 5.1], "RPBE": [-0.07, 0.0, 3.1, 3.1, 3.2]}, {"step": "H2O2* → 2 OH*", "times": "63/2", "rev-vdW-DF2": [-2.84, 0.04, 12.0, 12.1, 12.1], "r²SCAN+rVV10": [-3.21, 0.04, 12.0, 12.0, 12.1], "optB88-vdW": [-2.83, 0.03, 12.0, 12.1, 12.1], "RPBE": [-2.35, 0.1, 11.3, 11.5, 11.6], "bonds_at_the_saddle": "O–O 1.52 Å", "log10_prefactor": 12.4}, {"step": "2 OH* → H2O* + O*", "times": "69/2", "values": "as above"}, {"step": "CCHCHCHC* + O* → CCHCHCHCO*", "rev-vdW-DF2": [0.28, 1.66, -4.6, -1.5, 0.6], "r²SCAN+rVV10": [0.32, 1.81, -6.2, -2.8, -0.5], "optB88-vdW": [0.32, 1.68, -4.8, -1.7, 0.5], "RPBE": [0.29, 1.7, -5.0, -1.9, 0.4], "bonds_at_the_saddle": "C–O 1.89 Å", "log10_prefactor": 13.1}, {"step": "CCHCHCHCO* → CHCHCHC* + CO*", "rev-vdW-DF2": [-0.66, 0.7, 6.7, 8.0, 8.8], "r²SCAN+rVV10": [-0.68, 0.77, 6.0, 7.3, 8.3], "optB88-vdW": [-0.6, 0.71, 6.6, 7.9, 8.8], "RPBE": [-0.77, 0.53, 8.6, 9.5, 10.1], "bonds_at_the_saddle": "C–C 1.82 Å", "log10_prefactor": 14.1}, {"step": "CHCHCHC* → CCHCHC* + H*", "values": "as above"}, {"step": "CCHCHC* + O* → CCHCHCO*", "times": "5/2", "rev-vdW-DF2": [0.0, 1.73, -4.7, -1.5, 0.8], "r²SCAN+rVV10": [0.07, 1.94, -6.9, -3.3, -0.8], "optB88-vdW": [-0.02, 1.65, -3.8, -0.8, 1.4], "RPBE": [-0.1, 1.61, -3.4, -0.4, 1.7], "bonds_at_the_saddle": "C–O 1.89 Å", "log10_prefactor": 13.8}, {"step": "CCHCHCO* → CHCHC* + CO*", "times": "5/2", "rev-vdW-DF2": [0.87, 4.9, 6.5, 7.6], "r²SCAN+rVV10": [-0.47, 0.92, 4.3, 6.0, 7.2], "optB88-vdW": [-0.42, 0.87, 4.9, 6.5, 7.6], "RPBE": [-0.56, 0.68, 6.9, 8.1, 9.0], "bonds_at_the_saddle": "C–C 1.80 Å", "log10_prefactor": 14.1}, {"step": "CHCHC* → CCHC* + H*", "times": "5/2", "rev-vdW-DF2": [0.23, 0.75, 6.4, 7.6, 8.4], "r²SCAN+rVV10": [0.19, 0.75, 6.4, 7.6, 8.4], "optB88-vdW": [0.32, 0.84, 5.5, 6.8, 7.8], "RPBE": [0.29, 0.81, 5.8, 7.1, 8.0], "bonds_at_the_saddle": "C–H 1.63 Å", "log10_prefactor": 14.2}, {"step": "CCHC* → CHC* + C*", "times": "5/2", "rev-vdW-DF2": [-0.02, 1.13, 2.1, 4.2, 5.6], "r²SCAN+rVV10": [-0.18, 1.13, 2.2, 4.2, 5.6], "optB88-vdW": [0.04, 1.13, 2.2, 4.2, 5.6], "RPBE": [0.07, 1.18, 1.6, 3.7, 5.2], "bonds_at_the_saddle": "C–C 2.15 Å", "log10_prefactor": 14.1}, {"step": "CHC* → CH* + C*", "times": "5/2", "values": "as above"}, {"step": "H2O* → H2O(g)", "times": "69/2", "values": "as above"}, {"step": "CH* → C* + H*", "times": "5/2", "rev-vdW-DF2": [0.28, 1.03, 3.5, 5.2, 6.4], "r²SCAN+rVV10": [0.17, 0.98, 3.9, 5.6, 6.8], "optB88-vdW": [0.35, 1.09, 2.8, 4.6, 5.9], "RPBE": [0.37, 1.1, 2.7, 4.5, 5.9], "bonds_at_the_saddle": "C–H 1.61 Å", "log10_prefactor": 14.2}, {"step": "C* + O* → CO*", "times": "15/2", "rev-vdW-DF2": [-0.96, 1.84, -6.1, -2.7, -0.3], "r²SCAN+rVV10": [-0.79, 2.03, -8.2, -4.4, -1.8], "optB88-vdW": [-1.0, 1.84, -6.1, -2.7, -0.3], "RPBE": [-1.24, 1.8, -5.7, -2.4, 0.0], "bonds_at_the_saddle": "C–O 1.86 Å", "log10_prefactor": 13.5}, {"step": "CO* + O* → CO2*", "times": "11", "values": "as above"}, {"step": "CO2* → CO2(g)", "times": "11", "values": "as above"}, {"step": "H* + O* → OH*", "times": "6", "values": "as above"}]}]}, "competing_reactions": {"fastest_steps_of_each_reactant_and_ligand": {"Rh(MeCp)(chd)*": [{"step": "Rh(MeCp)(chd)* → Rh(cyclo[C(CH2)CHCHCHCH])(chd)* + H*", "values": "as above"}, {"step": "Rh(MeCp)(chd)* + O* → Rh(chd)* + cyclo[C(CH3)(O)CHCHCHCH]*", "note": "Its top isn't a converged saddle, but is held where a learned potential's was.", "rev-vdW-DF2": [-1.17, 0.26, 9.5, 9.9, 10.2], "r²SCAN+rVV10": [-1.21, 0.28, 9.3, 9.7, 10.1], "optB88-vdW": [-1.19, 0.23, 9.7, 10.1, 10.4], "RPBE": [-0.84, 0.47, 7.3, 8.1, 8.7], "log10_prefactor": 12.2}, {"step": "Rh(MeCp)(chd)* → Rh(chd)* + (MeCp)*", "note": "Its top isn't a converged saddle, but is held where a learned potential's was.", "rev-vdW-DF2": [-2.11, 0.34, 8.5, 9.1, 9.5], "r²SCAN+rVV10": [-2.26, 0.36, 8.3, 8.9, 9.4], "optB88-vdW": [-2.11, 0.34, 8.5, 9.1, 9.6], "RPBE": [-1.68, 7.6, 8.4, 8.9], "log10_prefactor": 12.1}, {"step": "Rh(MeCp)(chd)* → Rh(MeCp)(chd)(g)", "rev-vdW-DF2": [1.35, 1.35, 3.0, 5.4, 7.1], "r²SCAN+rVV10": [1.73, 1.73, -1.1, 2.1, 4.3], "optB88-vdW": [1.36, 1.36, 2.8, 5.3, 7.0], "RPBE": [-0.51, 0.0, 13.0, 13.1, 13.1], "log10_prefactor": 17.3}], "H2O2*": [{"step": "H2O2* → 2 OH*", "values": "as above"}, {"step": "H2O2* → H2O2(g)", "rev-vdW-DF2": [0.63, 0.63, 9.1, 10.2, 10.9], "r²SCAN+rVV10": [0.79, 0.79, 7.4, 8.8, 9.7], "optB88-vdW": [0.66, 0.66, 8.9, 9.9, 10.7], "RPBE": [0.07, 0.07, 13.0, 13.1, 13.1], "log10_prefactor": 15.7}, {"step": "H2O2* → OOH* + H*", "note": "Its top isn't a converged saddle, but is held where a learned potential's was. In DFT further bonds parted beyond its top.", "rev-vdW-DF2": [-0.26, 9.1, 9.6, 10.0], "r²SCAN+rVV10": [-0.25, 0.42, 9.2, 9.7, 10.0], "optB88-vdW": [-0.24, 0.48, 8.6, 9.2, 9.6], "RPBE": [-0.1, 0.68, 6.5, 7.4, 8.1], "log10_prefactor": 13.4}], "(MeCp)*": [{"step": "(MeCp)* → cyclo[C(CH2)CHCHCHCH]* + H*", "rev-vdW-DF2": [-0.42, 0.38, 10.3, 10.8, 11.2], "r²SCAN+rVV10": [-0.51, 0.34, 10.8, 11.2, 11.5], "optB88-vdW": [-0.34, 0.47, 9.3, 10.0, 10.5], "RPBE": [-0.21, 0.56, 8.4, 9.3, 9.8], "bonds_at_the_saddle": "C–H 1.42 Å", "log10_prefactor": 14.1}, {"step": "(MeCp)* + O* → cyclo[C(CH2)CHCHCHCH]* + OH*", "rev-vdW-DF2": [-0.13, 1.1, 2.3, 4.1, 5.3], "r²SCAN+rVV10": [-0.23, 1.16, 1.7, 3.6, 4.9], "optB88-vdW": [-0.09, 1.11, 2.2, 4.0, 5.3], "RPBE": [0.09, 1.16, 1.6, 3.6, 4.9], "bonds_at_the_saddle": "C–H 1.48 Å, H–O 1.12 Å", "log10_prefactor": 13.7}], "chd*": [{"step": "chd* → cyclo[CH2CHCHCHCHCH]* + H*", "rev-vdW-DF2": [-0.62, 0.29, 10.2, 10.7, 11.1], "r²SCAN+rVV10": [-0.73, 0.28, 10.3, 10.8, 11.1], "optB88-vdW": [-0.52, 0.32, 9.9, 10.4, 10.8], "RPBE": [-0.45, 0.31, 10.0, 10.5, 10.9], "bonds_at_the_saddle": "C–H 1.14 Å", "log10_prefactor": 13.3}, {"step": "chd* → chd(g)", "rev-vdW-DF2": [2.4, 2.4, -7.2, -2.7, 0.4], "r²SCAN+rVV10": [2.81, 2.81, -11.5, -6.3, -2.7], "optB88-vdW": [2.3, 2.3, -6.1, -1.9, 1.1], "RPBE": [0.7, 0.7, 11.0, 12.2, 13.1], "log10_prefactor": 18.4}]}, "the_precursor_alone": {"about": "One dose and purge of the precursor on the clean face at 400 °C, in rev-vdW-DF2's simulation.", "gases_given_off_less_taken_up_per_nm2": {"H2(g)": 6.8, "Rh(MeCp)(chd)(g)": -1.7, "C6H6(g)": 0.38, "chd(g)": 0.0058}, "left_on_each_nm2": {"CCHCHC*": 2.4, "CCHCHCHC*": 1.7}, "one_of_its_routes": "Rh(MeCp)(chd)(g) → Rh(s) + C6H6(g) + CCHCHCHC* + 1/4 CCHCHC* + 11/4 H2(g)", "steps": [{"step": "Rh(MeCp)(chd)(g) → Rh(MeCp)(chd)*", "values": "as above"}, {"step": "Rh(MeCp)(chd)* → Rh(cyclo[C(CH2)CHCHCHCH])(chd)* + H*", "values": "as above"}, {"step": "Rh(cyclo[C(CH2)CHCHCHCH])(chd)* → Rh(chd)* + cyclo[C(CH2)CHCHCHCH]*", "values": "as above"}, {"step": "Rh(chd)* → Rh(cyclo[CH2CHCHCHCHCH])* + H*", "values": "as above"}, {"step": "Rh(cyclo[CH2CHCHCHCHCH])* → Rh* + cyclo[CH2CHCHCHCHCH]*", "values": "as above"}, {"step": "cyclo[CH2CHCHCHCHCH]* → C6H6* + H*", "values": "as above"}, {"step": "cyclo[C(CH2)CHCHCHCH]* → cyclo[C(CH)CHCHCHCH]* + H*", "values": "as above"}, {"step": "C6H6* → C6H6(g)", "rev-vdW-DF2": [2.39, 2.39, -7.8, -3.4, -0.4], "r²SCAN+rVV10": [2.81, 2.81, -12.3, -7.1, -3.5], "optB88-vdW": [2.21, 2.21, -5.9, -1.8, 1.0], "RPBE": [0.61, 0.61, 11.1, 12.2, 13.0], "log10_prefactor": 17.6}, {"step": "cyclo[C(CH)CHCHCHCH]* → cyclo[C(C)CHCHCHCH]* + H*", "values": "as above"}, {"step": "cyclo[C(C)CHCHCHCH]* → cyclo[C(C)CCHCHCH]* + H*", "values": "as above"}, {"step": "cyclo[C(C)CCHCHCH]* → CCHCHCHCC*", "values": "as above"}, {"step": "CCHCHCHCC* → CCHCHCHC* + C*", "values": "as above"}, {"step": "C* + H* → CH*", "times": "1/2", "rev-vdW-DF2": [-0.28, 0.74, 5.5, 6.9, 7.8], "r²SCAN+rVV10": [-0.17, 0.82, 4.7, 6.2, 7.3], "optB88-vdW": [-0.35, 0.74, 5.5, 6.9, 7.9], "RPBE": [-0.37, 0.73, 5.6, 7.0, 8.0], "bonds_at_the_saddle": "C–H 1.61 Å", "log10_prefactor": 13.4}, {"step": "CH* + C* → CHC*", "times": "1/4", "rev-vdW-DF2": [0.45, 1.33, -1.1, 1.3, 3.1], "r²SCAN+rVV10": [0.57, 1.42, -2.1, 0.5, 2.4], "optB88-vdW": [0.45, 1.31, -1.0, 1.5, 3.2], "RPBE": [0.42, 1.3, -0.8, 1.6, 3.3], "bonds_at_the_saddle": "C–C 2.29 Å", "log10_prefactor": 13.0}, {"step": "CHC* + CH* → CHCHC*", "times": "1/4", "rev-vdW-DF2": [0.07, 1.21, 0.1, 2.3, 3.9], "r²SCAN+rVV10": [0.16, 1.35, -1.4, 1.2, 2.9], "optB88-vdW": [0.0, 1.17, 0.5, 2.7, 4.2], "RPBE": [0.01, 1.19, 0.3, 2.5, 4.1], "bonds_at_the_saddle": "C–C 2.00 Å", "log10_prefactor": 13.0}, {"step": "CHCHC* + C* → CCHCHC*", "times": "1/4", "values": "as above"}, {"step": "2 H* → H2*, with no saddle by assumption", "times": "11/4", "note": "Many starts of H2* fell apart as they relaxed on the learned potential PET-MAD, so the simulation lets it split and rejoin with no saddle, beside any path that has one. DFT didn't test that.", "reaction_energy_eV": {"rev-vdW-DF2": 0.57, "r²SCAN+rVV10": 0.62, "optB88-vdW": 0.53, "RPBE": 0.53}}, {"step": "H2* → H2(g)", "times": "11/4", "rev-vdW-DF2": [0.47, 0.47, 9.4, 10.2, 10.7], "r²SCAN+rVV10": [0.65, 0.65, 7.4, 8.6, 9.3], "optB88-vdW": [0.39, 0.39, 10.3, 10.9, 11.3], "RPBE": [0.22, 0.22, 12.0, 12.3, 12.6], "log10_prefactor": 14.3}, {"step": "Rh* → Rh(s)", "values": "as above"}]}, "by_thermodynamics": {"about": "Each reactant's most favourable overall reaction by itself or with the film, whatever its rate, among the calculated solids and this network's gases, by rev-vdW-DF2's free energy at 300 °C.", "Rh(MeCp)(chd)": {"reaction": "Rh(MeCp)(chd)(g) → Rh(s) + 33/4 C(s) + 15/4 CH4(g)", "electronic energy, and free energy at 200, 300 and 400 °C with each gas at 1 bar, in eV": {"rev-vdW-DF2": [-4.95, -6.7, -7.03, -7.34], "r²SCAN+rVV10": [-5.11, -6.86, -7.19, -7.49], "optB88-vdW": [-5.15, -6.9, -7.22, -7.53], "RPBE": [-4.02, -5.77, -6.1, -6.41]}, "agreement": "The functionals agree on the sign at 300 °C, where they differ by up to 1.12 eV, or 16% of its mean size."}, "H2O2": {"reaction": "1/2 Rh(s) + H2O2(g) → 1/2 RhO2(s) + H2O(g)", "electronic energy, and free energy at 200, 300 and 400 °C with each gas at 1 bar, in eV": {"rev-vdW-DF2": [-2.43, -2.3, -2.27, -2.24], "r²SCAN+rVV10": [-2.66, -2.53, -2.5, -2.47], "optB88-vdW": [-2.54, -2.41, -2.38, -2.35], "RPBE": [-2.05, -1.92, -1.89, -1.86]}, "agreement": "The functionals agree on the sign at 300 °C, where they differ by up to 0.61 eV, or 27% of its mean size."}}, "decomposition_in_the_gas": {"method": "Single points in Gaussian bases in our DFT code, on PBE0-D3(BJ) structures, for the single steps that a search with the learned potential OrbMol-v2 found likeliest. Saddles have transition-state theory's rates, and bonds that break without one a ceiling, from rejoining at every collision. The rates are for 10 Pa of the vapour in 100 Pa of N2, and are forward ones alone, so less is lost where the products rejoin. Surfaces, chains and routes of several steps aren't counted, and can be far faster. Against 5 measured rates of silanes' and aluminium alkyls' eliminations at high pressure, the rates were off by a mean factor of 18.1 in ωB97M-V, 19.8 in PBE0-D3(BJ) and 86.0 in r²SCAN-D4. As free-energy barriers, in ωB97M-V, 8 differences between them of over 0.2 eV (0.68 on average) were 29% off, and 100% had the right sign. So ωB97M-V missed our pass mark (tenfold, with differences under 50% off and 85% right in sign). No transition metal's rate was checked, nor the slowing at low pressure. These rates aren't in the simulation.", "Rh(MeCp)(chd)": {"fastest_at_400_°C": "Rh(MeCp)(chd) → Rh(MeCp) + chd", "doubts": ["A cyclic diene can pass its hydrogens to the metal and on to another ligand, or lose them as H2, in several steps, which the total lacks.", "Some of these results are doubtful; see the notes after them."], "log10 of a ceiling on the calculated channels' forward rate per second at 200, 300 and 400 °C": {"ωB97M-V": [-13.5, -7.5, -3.3], "PBE0-D3(BJ)": [-15.7, -9.3, -4.8], "r²SCAN-D4": [-18.0, -11.2, -6.4], "ωB97M(2)": [-20.7, -13.4, -8.3], "CCSD(T)": [-19.2, -12.2, -7.3]}, "notes_on_the_results": {"doubts": ["The fastest channel, Rh(MeCp)(chd) → Rh(MeCp) + chd, needs a change of spin, so its real rate may be lower by many powers of ten.", "ωB97M-V's energy of Rh(MeCp)(chd) → Rh(MeCp) + chd is 52 kJ/mol below CCSD(T)'s 373 (both electronic), so the main value is unsure."]}}, "H2O2": {"fastest_at_400_°C": "H2O2 → 2 OH", "doubts": ["The total lacks H2O2 → H2 + O2, which has no rate but may be faster."], "log10 of a ceiling on the calculated channels' forward rate per second at 200, 300 and 400 °C": {"ωB97M-V": [-11.9, -8.1, -5.5], "PBE0-D3(BJ)": [-11.1, -7.5, -4.9], "r²SCAN-D4": [-10.5, -7.0, -4.5], "ωB97M(2)": [-12.1, -8.3, -5.6], "CCSD(T)": [-11.5, -7.8, -5.2]}}}}, "simulated_growth": {"about": "Simulated every 25 °C. Growth is the metal's atoms a nm² in the last cycle, and counts from 0.15. It's unlimited, as in chemical vapour deposition, if it's over 30 or if a dose of the precursor by itself still deposits over a quarter as much after 200 to 1,900 s of it, on the shared steps, which lack any traps or routes that this cycle's add. That deposit may then still be changing, by tenfold or more. What one reactant deposits otherwise is named at about that share, and etching is a net loss of the metal. Such rates assume an endless supply of gas. Self-limited growth needn't be saturated, since the cycle may clear the residues that stop a reactant by itself. A window is where growth is self-limited, the metal's share of the deposit is within 9 at.% of the film's, the precursor doesn't go on depositing with its residues, and no foreign solid is named. One is named only if it's favoured at the end of every dose (in unlimited growth, of the precursor's), among the elements and the incomplete set of compounds, nearly all binary, that were calculated. The face also has to hold over one atom a nm² of each of its foreign elements, even if only in whole ligands, so a solid may be favoured within a window too. Of several, the one that gains most for each of its atoms is named, though another may be more stable. Where the cycles swing, and no solid passes that test in all of them, one that passes it in over half of them is named. Wherever growth passed those tests as self-limited, up to five cycles were also run with the precursor's dose 100 times as long, and likewise with that of any co-reactant with Al or Zn. The precursor's part of a deposit is its metal, and that co-reactant's is all the rest. Unless that part was then under 4.5 atoms a nm², or under 7.5 times the usual growth, whole runs followed with the dose 10 and 100 times as long, and one that swings gives its mean. A rise from one length to the next is steep if each usual dose's length adds over 0.15 atoms a nm², and over a quarter of the usual growth. Growth doesn't count as self-limited where that part passes 45 atoms a nm² (80 for the precursor on a metal, with a co-reactant of Si or B, or with one of Al or Zn where the precursor alone deposits under 0.15) with or after a steep rise, even if it then levels off. Where the hundredfold dose gave under 45, but over 13.5 and over 22.5 times the usual growth, a dose 1,000 times as long was run too, which counts only if its own rise is steep. All those runs start from the clean face, which a longer dose can poison sooner, so a rise can be missed. The amounts are given up to 400 °C, and not for the further runs. All four functionals put every checked deposition from a halide, a carbonyl or RuO4 too far uphill, by about half of its enthalpy's mean size, so a lack of growth, or etching, may be false even where they agree.", "doubt": "The precursor's carbon has no sink in the model's main runs, so any that stays shuts the face, and limits the growth by assumption. A lack of deposition by the precursor alone, or a window's upper end, is therefore no sign that it's stable. In the other limit, if its carbon can also become graphite with no barrier, which may be too easy, the precursor alone first goes on depositing at 375 °C in rev-vdW-DF2. Only bare C atoms and chains become graphite, so any other fragments can jam the face, and delay that by over 100 K. At 150 °C in rev-vdW-DF2; 225 °C in r²SCAN+rVV10 the cycles don't settle, but swing, and their mean is given. Such swings need the model's uniform layer, and may not be real. Whether rev-vdW-DF2 has a window rests on which adsorbates are assumed to crowd each other.", "rev-vdW-DF2": {"outcomes": {"50 to 125 °C": "no growth of Rh, with solid C favoured", "150 to 200 °C": "self-limited growth, with solid C favoured", "225 to 650 °C": "self-limited growth"}, "°C": [100, 150, 200, 250, 300, 350, 400], "Rh in a cycle": [0, 0.18, 3.0, 2.9, 2.4, 2.2, 2.3], "Rh from the precursor alone, with no sink for its carbon": [0, 0, 0, 0, 0, 0, 0], "Rh from the precursor alone, if its residues can form solids, and its carbon graphite, with no barrier": [0, 0, 0, 0, 0, 0, 2.4], "where_the_layer_swings_from_cycle_to_cycle_so_that_the_last_ones'_mean_is_given": "150 °C", "C left in broken ligands by its first dose": [17, 18, 19, 19, 19, 18, 18], "at_125_°C_where_the_cycles_give_no_growth": {"left_on_each_nm2": {"O*": 8.4, "CCHCHC*": 1.9, "RhO(chd)*": 1.1, "CCHC*": 0.27}, "most_limiting_step": "CCHCHC* + O* → CCHCHCO*, in the dose and purge of H2O2. Its barrier on the bare face is 1.73 eV. Made ten times faster both ways, it raises the growth a few cycles later from 0.033 to 0.22, the most of 47 tried that pile up no residue. Over the last 20 of 200 more cycles the mean growth is 0.2 with that haste, and 0.032 without."}}, "r²SCAN+rVV10": {"outcomes": {"50 to 225 °C": "no growth of Rh, with solid C favoured", "250 °C": "self-limited growth, with solid C favoured", "275 to 650 °C": "self-limited growth"}, "°C": [100, 150, 200, 250, 300, 350, 400], "Rh in a cycle": [0, 0, 0, 1.5, 3.1, 2.7, 2.3], "Rh from the precursor alone, with no sink for its carbon": [0, 0, 0, 0, 0, 0, 0], "Rh from the precursor alone, if its residues can form solids, and its carbon graphite, with no barrier": [0.013, 0, 0, 0, 0, 0, 2.7], "where_the_layer_swings_from_cycle_to_cycle_so_that_the_last_ones'_mean_is_given": "225 °C", "C left in broken ligands by its first dose": [18, 18, 19, 19, 19, 19, 19], "at_225_°C_where_the_cycles_give_no_growth": {"left_on_each_nm2": {"O*": 8.0, "CCHCHC*": 3.5, "CCHCHCHC*": 0.53, "CHCCHCHC*": 0.2}}}, "optB88-vdW": {"outcomes": {"50 to 150 °C": "no growth of Rh, with solid C favoured", "175 to 200 °C": "self-limited growth, with solid C favoured", "225 to 650 °C": "self-limited growth"}, "°C": [100, 150, 200, 250, 300, 350, 400], "Rh in a cycle": [0, 0, 3.0, 3.2, 2.8, 2.9, 2.6], "Rh from the precursor alone, with no sink for its carbon": [0, 0, 0, 0, 0, 0, 0], "Rh from the precursor alone, if its residues can form solids, and its carbon graphite, with no barrier": [0, 0, 0, 0, 0, 0.021, 2.7], "earlier_cycles_that_did_grow_where_the_last_doesn't,_if_ten_or_more": {"125 °C": 17, "150 °C": 17}, "C left in broken ligands by its first dose": [16, 17, 19, 19, 19, 19, 18], "at_150_°C_where_the_cycles_give_no_growth": {"left_on_each_nm2": {"O*": 9.3, "CHCCH*": 4.7, "RhO(chd)*": 0.22}, "most_limiting_step": "OOH* → O2* + H*, in the dose and purge of H2O2. Its barrier on the bare face is 0.45 eV. Made ten times faster both ways, it raises the growth a few cycles later from 0.00091 to 0.0038, the most of 34 tried that pile up no residue. Over the last 20 of 200 more cycles the mean growth is 0.0015 with that haste, and 0.00072 without."}}, "RPBE": {"outcomes": {"50 to 125 °C": "no growth of Rh", "150 to 300 °C": "no growth of Rh, with solid RhO2 favoured", "325 to 425 °C": "no growth of Rh", "450 to 650 °C": "etching"}, "°C": [100, 150, 200, 250, 300, 350, 400], "Rh in a cycle": [0, 0, 0, 0, 0, -0.022, -0.084], "Rh from the precursor alone, with no sink for its carbon": [0, 0, 0, 0, 0, 0, 0], "Rh from the precursor alone, if its residues can form solids, and its carbon graphite, with no barrier": [0, 0, 0, 0, 0, 0, 0], "C left in broken ligands by its first dose": [0, 0, 0, 0, 0, 0, 0], "at_400_°C_where_the_cycles_give_no_growth": {"left_on_each_nm2": {"O*": 7.9}}}, "rev-vdW-DF2, if every adsorbate crowds every other": {"50 to 275 °C": "no growth of Rh, with solid C favoured", "300 to 350 °C": "self-limited growth, with solid C favoured", "375 to 425 °C": "no growth of Rh, with solid RhO2 favoured", "450 to 650 °C": "self-limited growth"}}, "one_simulated_cycle": {"about": "Cycle 3 of rev-vdW-DF2's simulation at 325 °C, on each nm². Only the largest amounts are given.", "doses": [{"dose": "Rh(MeCp)(chd)", "gases_given_off_less_taken_up": {"H2(g)": 7.1, "Rh(MeCp)(chd)(g)": -2.2, "CO2(g)": 2.0, "H2O(g)": 1.7, "CO(g)": 1.2, "C6H6(g)": 0.92, "chd(g)": 0.011}, "left_after_its_purge": {"CCHCHC*": 1.9, "CCHCHCHC*": 1.9, "O*": 1.7, "C*": 0.33}}, {"dose": "H2O2", "gases_given_off_less_taken_up": {"H2O(g)": 120, "H2O2(g)": -110, "O2(g)": 34, "CO2(g)": 17, "H2(g)": 2.0}, "left_after_its_purge": {"O*": 8.6}}]}, "simulated_window_up_to_400_°C": {"rev-vdW-DF2": "225 to 400 °C", "r²SCAN+rVV10": "275 to 400 °C", "optB88-vdW": "225 to 400 °C", "RPBE": "none", "agreement": "The functionals disagree on whether there is one.", "rev-vdW-DF2, if every adsorbate crowds every other": "none", "rev-vdW-DF2, if the steps whose tops weren't found have no barrier": "225 to 400 °C", "what the precursor's own deposition leaves of each window if its carbon can also become graphite with no barrier": {"rev-vdW-DF2": "225 to 350 °C", "r²SCAN+rVV10": "275 to 375 °C", "optB88-vdW": "225 to 350 °C"}, "caveat": "Within rev-vdW-DF2's window, a long dose of the precursor by itself favours solid C. It might go on decomposing on that solid, which the model can't show, so a real window may end far lower.", "solids_within_a_cycle": "At 325 °C rev-vdW-DF2 favours solid C after Rh(MeCp)(chd), by 0.77 eV an atom; and RhO2 after H2O2, by 0.10 eV an atom. The model keeps such atoms on top, for another dose to remove, so a real film may be less pure, or that solid.", "self-limited growth, without the window's other conditions": {"rev-vdW-DF2": "150 to 400 °C", "r²SCAN+rVV10": "250 to 400 °C", "optB88-vdW": "175 to 400 °C", "RPBE": "none"}}}